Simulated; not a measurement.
{"formula": "Na2AcOsO6", "space_group": "P2_1/c", "property": "plasma frequency and Fermi velocity", "method": {"name": "r²SCAN", "program": "The DFT code and BoltzTraP2 26.3.1", "known_error": "In our tests on 28 metals, its plasma frequencies missed the measured ones by 13% in the median and were mostly too high, most of all in the magnets Fe and FeSn, at 1.7 and 2.6 times the measured."}, "notes": ["BoltzTraP2 interpolated the bands from 534 irreducible k-points. The sums over the Fermi surface are at 300 K, without spin–orbit coupling. The plasma frequency is Drude's, unscreened. All electrons are taken to have one mean free path λ, which isn't calculated. Correlations that make electrons heavier are left out.", "These are the figures of the magnetic order that is given, and can change much with that order.", "The remaining notes are on the crystal's structure and ground state.", "Without a U, r²SCAN can turn an insulating oxide or halide with moments into a metal.", "The magnetic orders were compared without spin–orbit coupling, which is strong on Os, and can change which is lowest.", "r²SCAN can give a metal moments that are too large, or that the real one lacks, and can choose the wrong order."], "caution": "The crystal's structure or ground state is in some doubt; see the notes after the results.", "values": {"plasma_frequency_eV": 1.19, "rms_fermi_velocity_1e5_m_per_s": 1.47, "resistivity_times_mean_free_path_1e-16_ohm_m2": 56.9, "lowest_plasma_frequency_eV": 1.09, "highest_plasma_frequency_eV": 1.28, "resistivity_times_mean_free_path_along_best_axis_1e-16_ohm_m2": 52.4, "resistivity_times_mean_free_path_along_worst_axis_1e-16_ohm_m2": 64.2, "spin_polarisation_of_current_percent": 98}, "structure": {"cell": {"a": 5.649, "b": 5.979, "c": 9.938, "beta": 124.25}, "sites": [["Na", "4e", 0.2279, 0.0411, 0.7311], ["Ac", "2a", 0, 0, 0], ["Os", "2d", 0.5, 0, 0.5], ["O", "4e", 0.1783, 0.1556, 0.4617], ["O", "4e", 0.2789, 0.7384, 0.4213], ["O", "4e", 0.3947, 0.0734, 0.2874]], "relaxed_in": "r²SCAN", "starting_structure": "a calculated one from the Alexandria database"}, "ground_state": {"method": "r²SCAN", "program": "dft", "energy_above_hull_meV_per_atom": 63, "magnetic_order": "ferromagnetic", "kind_of_order_is_decided_in_this_method": false}, "notes_on_the_results": {"notes": ["The plasma frequency is 1.28 eV along a, 1.20 along b and 1.09 normal to the ab plane, with a root mean square of 1.19.", "The resistivity times λ is 52.4 × 10⁻¹⁶ Ω m² at 4° from a, 55.3 along b and 64.2 at 4° from the normal to the ab plane, with a harmonic mean of 56.9.", "The mean plasma frequency is 1.19 eV for the majority spin and 0.11 eV for the minority spin, which add in squares. In these sums the two spins have 0.34 and 0.00 states per eV and atom. With one relaxation time, the current's spin polarisation is 98%, in favour of the majority spin.", "The remaining notes are on the crystal's structure and ground state.", "The magnetic order is undecided, since the lowest states are too close to rank with confidence."]}, "run_times": {"this_property": ["r²SCAN single point with band energies, 5 runs (20 atoms, 336 k-points, spin-polarised): from 2.3 min (bands at 84 k-points) to 7.5 min (bands at 320 k-points) on 16 vCPUs (Intel Xeon), summing to 20 min.", "BoltzTraP2, band interpolation and Boltzmann transport, 3 runs (20 atoms, 10 bands): from 3 s (84 irreducible k-points) to 5 s (534 irreducible k-points) on 4 vCPUs (AMD EPYC), summing to 12 s.", "Together these used 5.4 vCPU-hours."]}}